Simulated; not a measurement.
{"formula": "CuV2Se4", "space_group": "Pm", "property": "electric field gradients and quadrupole couplings", "method": {"name": "r²SCAN", "program": "dft", "known_error": "In our tests on 74 crystals, none a known magnet or with a U, 83 quadrupole couplings lay typically 10% from the measured ones, but small ones can be far off, and in four salts with nearly degenerate d orbitals Fe's Mössbauer splittings were mostly 1.6 to 3 times too large."}, "notes": ["The gradients are for atoms at rest. Vzz is the tensor's principal value of largest size. A coupling is the size of eQVzz/h, for the isotope's tabulated quadrupole moment Q (Stone, IAEA, INDC(NDS)-0833, 2021). A site's number counts its element's sites in the structure's order.", "The gradients are those of the magnetic state, whose order, uneven filling of the orbitals or slight distortion can give a site a gradient or an asymmetry that the structure's symmetry forbids. Where it makes a site's atoms differ, the largest is given. An NQR line leaves out the hyperfine field of that order, which would split it.", "The remaining notes are on the crystal's structure and ground state.", "Without a U, r²SCAN can turn an insulating sulfide or selenide with moments into a metal, as r²SCAN did GaV₄S₈ in our tests, though most such metals had no gap in HSE06 either.", "r²SCAN can give a metal moments that are too large, or that the real one lacks, and can choose the wrong order."], "caution": "Some of these results are doubtful; see the notes after them.", "values": {"sites": {"Cu": {"Vzz_1e21_V_per_m2": 1.0, "asymmetry": 0.88, "Vzz_axis": "at 82° to its shortest bond (to Se)", "isotope": "63Cu", "quadrupole_coupling_size_MHz": 5.32, "highest_NQR_line_MHz": 2.99}, "V1": {"Vzz_1e21_V_per_m2": 1.99, "asymmetry": 0.3, "isotope": "51V", "quadrupole_coupling_size_MHz": 2.5, "highest_NQR_line_MHz": 0.531}, "V2": {"Vzz_1e21_V_per_m2": 2.58, "asymmetry": 0.78, "isotope": "51V", "quadrupole_coupling_size_MHz": 3.24, "highest_NQR_line_MHz": 0.649}, "Se1": {"Vzz_1e21_V_per_m2": 7.25, "asymmetry": 0.42}, "Se2": {"Vzz_1e21_V_per_m2": 3.24, "asymmetry": 0.07}, "Se3": {"Vzz_1e21_V_per_m2": -5.67, "asymmetry": 0.11}, "Se4": {"Vzz_1e21_V_per_m2": 8.96, "asymmetry": 0.63}}}, "structure": {"cell": {"a": 6.207, "b": 3.638, "c": 6.564, "beta": 107.48}, "sites": [["Cu", "1a", 0, 0, 0], ["V", "1a", 0.1895, 0, 0.4292], ["V", "1b", 0.6129, 0.5, 0.416], ["Se", "1a", 0.4081, 0, 0.1689], ["Se", "1a", 0.8851, 0, 0.6273], ["Se", "1b", 0.3989, 0.5, 0.6697], ["Se", "1b", 0.9069, 0.5, 0.1994]], "relaxed_in": "r²SCAN", "starting_structure": "a calculated one, made by putting other elements into a structure from the Materials Project or the Crystallography Open Database and relaxing it with the learned potential PET-OMat"}, "ground_state": {"method": "r²SCAN", "program": "dft", "energy_above_hull_meV_per_atom": 50, "magnetic_order": "ferromagnetic"}, "notes_on_the_results": {"notes": ["By Löwdin's projections, Cu's d orbitals hold 9.72 electrons, and dxy + dx²−y² − (dxz + dyz)/2 − dz² is −0.05, with z along the axis of Vzz. These counts move charge from anions to cations, so they compare only between sites with like neighbours, and to about 0.03 electron. A positive imbalance makes Vzz more positive, but uneven p orbitals, which aren't counted, often outweigh it.", "At V1, V2, Se1, Se2, Se3 and Se4, a coarser mesh of k-points may change the gradient by up to a quarter, or by 0.04 × 10²¹ V/m² where it is small.", "Where the asymmetry is near 1, Vzz's sign and axis say little."]}, "run_times": {"this_property": ["r²SCAN single point with electric field gradients, 2 runs (7 atoms, spin-polarised): 2.4 min (1,260 k-points) and 5.5 min (2,808 k-points) on 16 vCPUs (AMD EPYC).", "r²SCAN single point (7 atoms, 640 k-points, spin-polarised): 2.0 min on 16 vCPUs (AMD EPYC).", "Together these used 2.7 vCPU-hours."]}}